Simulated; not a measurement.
{"pair": "Ne–Na", "atomic_numbers": [10, 11], "series": ["Short-range repulsion between Ne and another atom", "Short-range repulsion between Na and another atom"], "about": "The energy of two neutral atoms as they're pushed together, over that of the separate atoms in the same method. It sets how an ion scatters and slows in plasma etching, sputtering and implantation. Each value is that of the lowest electronic state found with the nuclei at rest. A real collision can be too fast to stay in that state, and can eject electrons, and in a solid the neighbours change the last few eV.", "method": "All-electron calculations in PySCF, spin-unrestricted, with scalar relativity (spin-free X2C), Gaussian nuclei, density fitting and no spin–orbit coupling. The basis is Dyall's uncontracted all-electron triple-zeta one, to which we added even-tempered diffuse functions, and d and f functions in its gaps. It has no counterpoise correction. Of the functionals, r²SCAN is the main one, and only ωB97M-V has a term for dispersion.", "search": "At each distance r²SCAN searched the spins and the numbers of filled σ, π, δ and φ orbitals, in the like double-zeta basis, with real orbitals and the symmetry C2v. It moved one electron at a time, tried the neighbouring distances' configurations and orbitals, and tried opposite spins on the two atoms. The other methods ranked up to twelve of its configurations within 2 eV of its lowest, in that basis. Its own lowest few and each of theirs were then run in the triple-zeta basis, where each method gives its lowest. They all start from r²SCAN's orbitals, so they can miss a state that it puts higher or lacks, as where Hartree–Fock would part the two spins further, or slide into another of the same symmetry. No solution's stability was tested, so one may be a saddle point, and too high. For each free atom, up to eight within 2 eV were run in every method. A d-block atom was also run from every high-spin filling of its s and d orbitals, and of their hybrids. Under about 100 eV, Hartree–Fock then made a like search of its own for the pair, and gives the lower of its two results. MP2 and CCSD(T) weren't run on that search's states.", "correlated_methods": "CCSD(T) is unrestricted MP2 in the triple-zeta basis, plus the difference between CCSD(T) and MP2 in the double-zeta one, without its highest empty orbitals. For the pair it's the lowest over the configurations that are lowest in r²SCAN, ωB97M-V or MP2. A run with an amplitude over 0.6 has broken down, and isn't counted, for the pair or for an atom. CCSD(T) also needs the same Hartree–Fock determinant in both bases. So under 100 eV it isn't given where a jump in the difference between their MP2 correlation energies suggests otherwise, as at about 0.2% of points. MP2 and CCSD(T) correlate all 21 electrons.", "formulas": "ZBL, Kr–C and Molière aren't calculations of this pair. They're the general screened Coulomb formulas that simulators of sputtering and implantation use, with the last two on Firsov's screening length, as in SDTrimSP's manual (Mutzke et al., report IPP 2019-02).", "numerical_checks": "A sample of 89 pairs was searched again, about twice as widely. Atoms with open d shells are the hardest to search, and there is one such atom in 39 of those pairs, and two in 14. Of the sample's 1845 distances, the second search was over 0.05 eV lower at 5 (at worst by 0.08 eV, for Mg–La at 2.2 Å, or 4% of its energy of 2.11 eV), and the first at 4 (at worst by 0.12 eV, for Br–Zr at 2 Å, or 7.1% of its energy of -1.67 eV). At 24 test geometries of 12 pairs, a much finer grid, exact integrals on the same density, and dropping fewer nearly dependent functions each moved r²SCAN's repulsion by at most 0.004 eV, and at most 0.7%.", "lab_check": "This sort of pair hasn't been checked against measurements, which we have only for pairs of noble gases. Pairs of noble gases missed our check against 26 curves of 14 pairs, which were fitted to the scattering of fast beams between 1954 and 1974, and mostly come from one review (Leonas, Sov. Phys. Usp. 15, 266 (1973)). At the middles of those curves, from 0.4 to 78 eV, r²SCAN's closest approach is off by a mean 5.4% (the mark was 5%, the signed mean is +3.7% and the worst 13%), CCSD(T)'s by 5.4% and the ZBL formula's by 9.7%. In its changes between pairs, of a mean 0.61 Å, r²SCAN is off by 21% (the mark was a third), with the right sign in 219 of the 222 over 0.1 Å.", "free_atoms_in_r²SCAN": {"Ne": {"spin": 0, "highest_filled_level_eV": -13.97}, "Na": {"spin": 1, "highest_filled_level_eV": -3.11}}, "energies_eV": [{"distance_Å": 0.1, "r²SCAN": 8367.9, "LDA": 8360.3, "PBE0": 8367.4, "ωB97M-V": 8370.0, "Hartree–Fock": 8372.2, "MP2": 8369.2, "CCSD(T)": 8369.0, "ZBL": 8012.2, "Kr–C": 8420.3, "Molière": 8033.2}, {"distance_Å": 0.125, "r²SCAN": 5874.9, "LDA": 5866.8, "PBE0": 5874.1, "ωB97M-V": 5876.2, "Hartree–Fock": 5878.8, "MP2": 5875.7, "CCSD(T)": 5875.7, "ZBL": 5599.0, "Kr–C": 5913.9, "Molière": 5653.6}, {"distance_Å": 0.15, "r²SCAN": 4342.6, "LDA": 4334.3, "PBE0": 4341.5, "ωB97M-V": 4343.4, "Hartree–Fock": 4347.1, "MP2": 4343.3, "CCSD(T)": 4343.2, "ZBL": 4105.8, "Kr–C": 4362.3, "Molière": 4176.3}, {"distance_Å": 0.2, "r²SCAN": 2629.3, "LDA": 2621.3, "PBE0": 2628.1, "ωB97M-V": 2629.6, "Hartree–Fock": 2633.2, "MP2": 2630.4, "CCSD(T)": 2630.1, "ZBL": 2423.1, "Kr–C": 2614.4, "Molière": 2510.6}, {"distance_Å": 0.25, "r²SCAN": 1710.4, "LDA": 1704.3, "PBE0": 1709.9, "ωB97M-V": 1711.4, "Hartree–Fock": 1714.2, "MP2": 1712.7, "CCSD(T)": 1712.3, "ZBL": 1549.7, "Kr–C": 1704.7, "Molière": 1647.7}, {"distance_Å": 0.3, "r²SCAN": 1146.7, "LDA": 1141.5, "PBE0": 1146.3, "ωB97M-V": 1147.8, "Hartree–Fock": 1150.5, "MP2": 1148.7, "CCSD(T)": 1148.8, "ZBL": 1045.3, "Kr–C": 1174.3, "Molière": 1148.9}, {"distance_Å": 0.35, "r²SCAN": 787.0, "LDA": 782.6, "PBE0": 786.5, "ωB97M-V": 787.8, "Hartree–Fock": 789.1, "MP2": 788.3, "CCSD(T)": 788.3, "ZBL": 733.0, "Kr–C": 840.8, "Molière": 837.3}, {"distance_Å": 0.4, "r²SCAN": 553.8, "LDA": 550.1, "PBE0": 553.2, "ωB97M-V": 554.5, "Hartree–Fock": 554.8, "MP2": 554.7, "CCSD(T)": 554.7, "ZBL": 529.8, "Kr–C": 619.5, "Molière": 631.0}, {"distance_Å": 0.45, "r²SCAN": 399.7, "LDA": 396.3, "PBE0": 399.0, "ωB97M-V": 400.0, "Hartree–Fock": 399.9, "MP2": 400.3, "CCSD(T)": 400.0, "ZBL": 392.3, "Kr–C": 466.7, "Molière": 487.8}, {"distance_Å": 0.5, "r²SCAN": 295.9, "LDA": 292.6, "PBE0": 295.1, "ωB97M-V": 295.9, "Hartree–Fock": 295.7, "MP2": 296.4, "CCSD(T)": 295.9, "ZBL": 296.5, "Kr–C": 358.0, "Molière": 384.8}, {"distance_Å": 0.6, "r²SCAN": 175.4, "LDA": 172.6, "PBE0": 174.6, "ωB97M-V": 175.3, "Hartree–Fock": 175.3, "MP2": 175.8, "CCSD(T)": 175.3, "ZBL": 177.7, "Kr–C": 219.9, "Molière": 250.0}, {"distance_Å": 0.7, "r²SCAN": 116.2, "LDA": 113.8, "PBE0": 115.5, "ωB97M-V": 116.1, "Hartree–Fock": 116.5, "MP2": 116.7, "CCSD(T)": 116.2, "ZBL": 112.1, "Kr–C": 141.3, "Molière": 169.2}, {"distance_Å": 0.8, "r²SCAN": 83.24, "LDA": 80.96, "PBE0": 82.93, "ωB97M-V": 83.19, "Hartree–Fock": 85.08, "MP2": 84.28, "CCSD(T)": 83.84, "ZBL": 73.37, "Kr–C": 94.07, "Molière": 117.7}, {"distance_Å": 0.9, "r²SCAN": 56.22, "LDA": 54.37, "PBE0": 56.12, "ωB97M-V": 56.34, "Hartree–Fock": 58.06, "MP2": 56.77, "CCSD(T)": 56.68, "ZBL": 49.47, "Kr–C": 64.41, "Molière": 83.45}, {"distance_Å": 1.0, "r²SCAN": 35.07, "LDA": 33.82, "PBE0": 34.9, "ωB97M-V": 35.11, "Hartree–Fock": 35.67, "MP2": 35.11, "CCSD(T)": 35.1, "ZBL": 34.14, "Kr–C": 45.13, "Molière": 60.01}, {"distance_Å": 1.1, "r²SCAN": 21.5, "LDA": 20.58, "PBE0": 21.4, "ωB97M-V": 21.56, "Hartree–Fock": 21.81, "MP2": 21.5, "CCSD(T)": 21.48, "ZBL": 24.02, "Kr–C": 32.23, "Molière": 43.62}, {"distance_Å": 1.2, "r²SCAN": 13.17, "LDA": 12.48, "PBE0": 13.13, "ωB97M-V": 13.26, "Hartree–Fock": 13.38, "MP2": 13.19, "CCSD(T)": 13.16, "ZBL": 17.17, "Kr–C": 23.38, "Molière": 31.99}, {"distance_Å": 1.3, "r²SCAN": 8.098, "LDA": 7.556, "PBE0": 8.093, "ωB97M-V": 8.189, "Hartree–Fock": 8.252, "MP2": 8.128, "CCSD(T)": 8.1, "ZBL": 12.45, "Kr–C": 17.18, "Molière": 23.64}, {"distance_Å": 1.4, "r²SCAN": 5.002, "LDA": 4.578, "PBE0": 5.021, "ωB97M-V": 5.094, "Hartree–Fock": 5.133, "MP2": 5.047, "CCSD(T)": 5.019, "ZBL": 9.138, "Kr–C": 12.76, "Molière": 17.57}, {"distance_Å": 1.5, "r²SCAN": 3.112, "LDA": 2.777, "PBE0": 3.145, "ωB97M-V": 3.2, "Hartree–Fock": 3.233, "MP2": 3.167, "CCSD(T)": 3.141, "ZBL": 6.784, "Kr–C": 9.565, "Molière": 13.12}, {"distance_Å": 1.6, "r²SCAN": 1.955, "LDA": 1.689, "PBE0": 1.995, "ωB97M-V": 2.039, "Hartree–Fock": 2.072, "MP2": 2.017, "CCSD(T)": 1.993, "ZBL": 5.089, "Kr–C": 7.222, "Molière": 9.848}, {"distance_Å": 1.8, "r²SCAN": 0.811, "LDA": 0.637, "PBE0": 0.852, "ωB97M-V": 0.884, "Hartree–Fock": 0.924, "MP2": 0.877, "CCSD(T)": 0.858, "ZBL": 2.947, "Kr–C": 4.19, "Molière": 5.609}, {"distance_Å": 2.0, "r²SCAN": 0.375, "LDA": 0.252, "PBE0": 0.408, "ωB97M-V": 0.438, "Hartree–Fock": 0.483, "MP2": 0.439, "CCSD(T)": 0.423, "ZBL": 1.765, "Kr–C": 2.476, "Molière": 3.235}, {"distance_Å": 2.2, "r²SCAN": 0.202, "LDA": 0.106, "PBE0": 0.225, "ωB97M-V": 0.254, "Hartree–Fock": 0.301, "MP2": 0.259, "CCSD(T)": 0.246, "ZBL": 1.09, "Kr–C": 1.483, "Molière": 1.884}, {"distance_Å": 2.4, "r²SCAN": 0.126, "LDA": 0.046, "PBE0": 0.139, "ωB97M-V": 0.169, "Hartree–Fock": 0.213, "MP2": 0.174, "CCSD(T)": 0.164, "ZBL": 0.69, "Kr–C": 0.897, "Molière": 1.107}, {"distance_Å": 2.6, "r²SCAN": 0.086, "LDA": 0.016, "PBE0": 0.093, "ωB97M-V": 0.122, "Hartree–Fock": 0.161, "MP2": 0.126, "CCSD(T)": 0.117, "ZBL": 0.447, "Kr–C": 0.547, "Molière": 0.655}, {"distance_Å": 2.8, "r²SCAN": 0.06, "LDA": -0.001, "PBE0": 0.063, "ωB97M-V": 0.09, "Hartree–Fock": 0.124, "MP2": 0.092, "CCSD(T)": 0.085, "ZBL": 0.295, "Kr–C": 0.336, "Molière": 0.389}], "closest_approach": {"about": "The turning point of a head-on collision with that energy in the centre-of-mass frame, by interpolating each method's energies.", "values": [{"energy_eV": 1, "distance_Å": {"r²SCAN": 1.75, "LDA": 1.706, "PBE0": 1.76, "ωB97M-V": 1.768, "Hartree–Fock": 1.778, "MP2": 1.766, "CCSD(T)": 1.761, "ZBL": 2.237, "Kr–C": 2.357, "Molière": 2.438}, "formulas'_errors_in_%_of_r²SCAN's_distance": {"ZBL": 27.8, "Kr–C": 34.7, "Molière": 39.3}, "of_the_methods_but_Hartree–Fock": {"spread_in_%_of_r²SCAN's_distance": 3.6, "against_ZBL": "all stop the atoms closer together"}}, {"energy_eV": 3, "distance_Å": {"r²SCAN": 1.508, "LDA": 1.484, "PBE0": 1.51, "ωB97M-V": 1.514, "Hartree–Fock": 1.517, "MP2": 1.512, "CCSD(T)": 1.51, "ZBL": 1.793, "Kr–C": 1.926, "Molière": 2.028}, "formulas'_errors_in_%_of_r²SCAN's_distance": {"ZBL": 18.9, "Kr–C": 27.8, "Molière": 34.5}, "of_the_methods_but_Hartree–Fock": {"spread_in_%_of_r²SCAN's_distance": 2.0, "against_ZBL": "all stop the atoms closer together"}}, {"energy_eV": 10, "distance_Å": {"r²SCAN": 1.257, "LDA": 1.244, "PBE0": 1.256, "ωB97M-V": 1.258, "Hartree–Fock": 1.26, "MP2": 1.257, "CCSD(T)": 1.256, "ZBL": 1.37, "Kr–C": 1.484, "Molière": 1.595}, "formulas'_errors_in_%_of_r²SCAN's_distance": {"ZBL": 9.1, "Kr–C": 18.1, "Molière": 26.9}, "of_the_methods_but_Hartree–Fock": {"spread_in_%_of_r²SCAN's_distance": 1.1, "against_ZBL": "all stop the atoms closer together"}}, {"energy_eV": 30, "distance_Å": {"r²SCAN": 1.032, "LDA": 1.025, "PBE0": 1.031, "ωB97M-V": 1.033, "Hartree–Fock": 1.035, "MP2": 1.032, "CCSD(T)": 1.032, "ZBL": 1.036, "Kr–C": 1.122, "Molière": 1.221}, "formulas'_errors_in_%_of_r²SCAN's_distance": {"ZBL": 0.4, "Kr–C": 8.7, "Molière": 18.3}, "of_the_methods_but_Hartree–Fock": {"spread_in_%_of_r²SCAN's_distance": 0.8, "against_ZBL": "all stop the atoms closer together"}}, {"energy_eV": 100, "distance_Å": {"r²SCAN": 0.745, "LDA": 0.737, "PBE0": 0.743, "ωB97M-V": 0.744, "Hartree–Fock": 0.748, "MP2": 0.747, "CCSD(T)": 0.746, "ZBL": 0.726, "Kr–C": 0.784, "Molière": 0.847}, "formulas'_errors_in_%_of_r²SCAN's_distance": {"ZBL": -2.5, "Kr–C": 5.3, "Molière": 13.7}, "of_the_methods_but_Hartree–Fock": {"spread_in_%_of_r²SCAN's_distance": 1.3, "against_ZBL": "all stop the atoms farther apart"}}, {"energy_eV": 300, "distance_Å": {"r²SCAN": 0.4976, "LDA": 0.4957, "PBE0": 0.4971, "ωB97M-V": 0.4976, "Hartree–Fock": 0.4975, "MP2": 0.4979, "CCSD(T)": 0.4976, "ZBL": 0.4978, "Kr–C": 0.535, "Molière": 0.556}, "formulas'_errors_in_%_of_r²SCAN's_distance": {"ZBL": 0.0, "Kr–C": 7.5, "Molière": 11.8}, "of_the_methods_but_Hartree–Fock": {"spread_in_%_of_r²SCAN's_distance": 0.4, "against_ZBL": "they disagree on the sign"}}, {"energy_eV": 1000, "distance_Å": {"r²SCAN": 0.3178, "LDA": 0.3172, "PBE0": 0.3178, "ωB97M-V": 0.318, "Hartree–Fock": 0.3183, "MP2": 0.3181, "CCSD(T)": 0.3181, "ZBL": 0.306, "Kr–C": 0.3234, "Molière": 0.3212}, "formulas'_errors_in_%_of_r²SCAN's_distance": {"ZBL": -3.7, "Kr–C": 1.8, "Molière": 1.1}, "of_the_methods_but_Hartree–Fock": {"spread_in_%_of_r²SCAN's_distance": 0.3, "against_ZBL": "all stop the atoms farther apart"}}, {"energy_eV": 3000, "distance_Å": {"r²SCAN": 0.1859, "LDA": 0.1856, "PBE0": 0.1859, "ωB97M-V": 0.1859, "Hartree–Fock": 0.186, "MP2": 0.1859, "CCSD(T)": 0.1859, "ZBL": 0.1786, "Kr–C": 0.1855, "Molière": 0.1813}, "formulas'_errors_in_%_of_r²SCAN's_distance": {"ZBL": -3.9, "Kr–C": -0.2, "Molière": -2.5}, "of_the_methods_but_Hartree–Fock": {"spread_in_%_of_r²SCAN's_distance": 0.2, "against_ZBL": "all stop the atoms farther apart"}}]}, "momentum_transfer_cross_section": {"about": "The classical scattering integral of 1 − cos θ over the impact area, at that energy in the centre-of-mass frame, by our own quadrature. A calculated curve counts only where it's positive, so the pair's attraction is left out. The nuclear stopping is the energy that the moving atom loses to one at rest, integrated over the impact area, and so is that area times half its loss in a head-on collision. It's for the elements' mean masses, and leaves out electronic stopping.", "values": [{"energy_eV": 100, "area_Å²": {"r²SCAN": 2.26, "LDA": 2.22, "PBE0": 2.25, "ωB97M-V": 2.26, "Hartree–Fock": 2.29, "MP2": 2.27, "CCSD(T)": 2.27, "ZBL": 2.1, "Kr–C": 2.46, "Molière": 2.91}, "formulas'_errors_in_%_of_r²SCAN's_area": {"ZBL": -7.1, "Kr–C": 8.7, "Molière": 28.6}, "nuclear_stopping": {"Ne on Na": {"energy_in_the_laboratory_eV": 188, "eV_Å²": {"r²SCAN": 211.0, "ZBL": 196.0}}, "Na on Ne": {"energy_in_the_laboratory_eV": 214, "eV_Å²": {"r²SCAN": 241.0, "ZBL": 223.0}}}}, {"energy_eV": 300, "area_Å²": {"r²SCAN": 1.05, "LDA": 1.04, "PBE0": 1.05, "ωB97M-V": 1.05, "Hartree–Fock": 1.06, "MP2": 1.06, "CCSD(T)": 1.05, "ZBL": 1.03, "Kr–C": 1.2, "Molière": 1.36}, "formulas'_errors_in_%_of_r²SCAN's_area": {"ZBL": -1.8, "Kr–C": 14.2, "Molière": 28.9}, "nuclear_stopping": {"Ne on Na": {"energy_in_the_laboratory_eV": 563, "eV_Å²": {"r²SCAN": 295.0, "ZBL": 290.0}}, "Na on Ne": {"energy_in_the_laboratory_eV": 642, "eV_Å²": {"r²SCAN": 336.0, "ZBL": 330.0}}}}, {"energy_eV": 1000, "area_Å²": {"r²SCAN": 0.438, "LDA": 0.435, "PBE0": 0.437, "ωB97M-V": 0.438, "Hartree–Fock": 0.438, "MP2": 0.438, "CCSD(T)": 0.438, "ZBL": 0.42, "Kr–C": 0.477, "Molière": 0.492}, "formulas'_errors_in_%_of_r²SCAN's_area": {"ZBL": -4.1, "Kr–C": 9.1, "Molière": 12.3}, "nuclear_stopping": {"Ne on Na": {"energy_in_the_laboratory_eV": 1878, "eV_Å²": {"r²SCAN": 409.0, "ZBL": 392.0}}, "Na on Ne": {"energy_in_the_laboratory_eV": 2139, "eV_Å²": {"r²SCAN": 466.0, "ZBL": 447.0}}}}, {"energy_eV": 3000, "area_Å²": {"r²SCAN": 0.172, "LDA": 0.172, "PBE0": 0.172, "ωB97M-V": 0.172, "Hartree–Fock": 0.172, "MP2": 0.172, "CCSD(T)": 0.172, "ZBL": 0.158, "Kr–C": 0.174, "Molière": 0.169}, "formulas'_errors_in_%_of_r²SCAN's_area": {"ZBL": -8.1, "Kr–C": 1.1, "Molière": -1.6}, "nuclear_stopping": {"Ne on Na": {"energy_in_the_laboratory_eV": 5633, "eV_Å²": {"r²SCAN": 483.0, "ZBL": 444.0}}, "Na on Ne": {"energy_in_the_laboratory_eV": 6418, "eV_Å²": {"r²SCAN": 550.0, "ZBL": 506.0}}}}]}, "electronic_states": {"about": "In r²SCAN. The screening is the energy as a share of the bare nuclei's repulsion. The spin is the excess of electrons with one spin over those with the other, or 2S. Where S² is well over S(S + 1), the determinant mixes several spin states, and its spin needn't be the true ground state's. Other methods' spins are given where their lowest configuration's differs. A dipole is positive if the second atom's end is. The next configuration's energy is over the lowest's, and is given only where one that was run lies within 1 eV. It has to differ in its numbers of σ, π, δ or φ electrons, or of doubly filled orbitals.", "values": [{"distance_Å": 0.1, "screening": 0.528, "electrons": "12 σ, 9 π", "spin": 3, "S²": 3.75, "highest_filled_level_eV": -2.53, "dipole_D": 0.74, "spin_in_other_methods": {"ωB97M-V": 1, "MP2": 1, "CCSD(T)": 1}, "next_configuration_eV": 0.13, "starts_tried": 17}, {"distance_Å": 0.125, "screening": 0.464, "electrons": "12 σ, 9 π", "spin": 1, "S²": 0.76, "highest_filled_level_eV": -1.01, "dipole_D": -0.15, "next_configuration_eV": 0.7, "starts_tried": 14}, {"distance_Å": 0.15, "screening": 0.411, "electrons": "12 σ, 9 π", "spin": 1, "S²": 0.75, "highest_filled_level_eV": -2.19, "dipole_D": -0.29, "starts_tried": 8}, {"distance_Å": 0.2, "screening": 0.332, "electrons": "12 σ, 9 π", "spin": 1, "S²": 0.75, "highest_filled_level_eV": -6.82, "dipole_D": -0.33, "starts_tried": 7}, {"distance_Å": 0.25, "screening": 0.27, "electrons": "12 σ, 9 π", "spin": 3, "S²": 3.78, "highest_filled_level_eV": -7.35, "dipole_D": -0.34, "next_configuration_eV": 0.35, "starts_tried": 11}, {"distance_Å": 0.3, "screening": 0.217, "electrons": "11 σ, 10 π", "spin": 3, "S²": 3.75, "highest_filled_level_eV": -6.23, "dipole_D": 0.0, "starts_tried": 8}, {"distance_Å": 0.35, "screening": 0.174, "electrons": "11 σ, 10 π", "spin": 3, "S²": 3.75, "highest_filled_level_eV": -5.64, "dipole_D": -0.62, "starts_tried": 11}, {"distance_Å": 0.4, "screening": 0.14, "electrons": "11 σ, 10 π", "spin": 3, "S²": 3.75, "highest_filled_level_eV": -5.1, "dipole_D": -0.82, "next_configuration_eV": 0.64, "starts_tried": 11}, {"distance_Å": 0.45, "screening": 0.114, "electrons": "11 σ, 10 π", "spin": 3, "S²": 3.75, "highest_filled_level_eV": -4.73, "dipole_D": -0.94, "spin_in_other_methods": {"LDA": 1, "ωB97M-V": 1, "CCSD(T)": 1}, "next_configuration_eV": 0.31, "starts_tried": 12}, {"distance_Å": 0.5, "screening": 0.0934, "electrons": "11 σ, 10 π", "spin": 3, "S²": 3.75, "highest_filled_level_eV": -4.46, "dipole_D": -1.01, "spin_in_other_methods": {"LDA": 1, "PBE0": 1, "ωB97M-V": 1, "MP2": 1, "CCSD(T)": 1}, "next_configuration_eV": 0.0, "starts_tried": 11}, {"distance_Å": 0.6, "screening": 0.0664, "electrons": "12 σ, 9 π", "spin": 1, "S²": 0.78, "highest_filled_level_eV": -3.73, "dipole_D": -1.6, "spin_in_other_methods": {"Hartree–Fock": 3}, "next_configuration_eV": 0.56, "starts_tried": 11}, {"distance_Å": 0.7, "screening": 0.0514, "electrons": "12 σ, 9 π", "spin": 1, "S²": 0.78, "highest_filled_level_eV": -3.36, "dipole_D": -1.72, "next_configuration_eV": 0.67, "starts_tried": 11}, {"distance_Å": 0.8, "screening": 0.042, "electrons": "13 σ, 8 π", "spin": 1, "S²": 0.76, "highest_filled_level_eV": -3.7, "dipole_D": -0.27, "starts_tried": 10}, {"distance_Å": 0.9, "screening": 0.0319, "electrons": "13 σ, 8 π", "spin": 1, "S²": 0.75, "highest_filled_level_eV": -3.25, "dipole_D": -0.47, "starts_tried": 9}, {"distance_Å": 1.0, "screening": 0.0221, "electrons": "13 σ, 8 π", "spin": 1, "S²": 0.75, "highest_filled_level_eV": -2.92, "dipole_D": -1.07, "starts_tried": 6}, {"distance_Å": 1.1, "screening": 0.0149, "electrons": "13 σ, 8 π", "spin": 1, "S²": 0.75, "highest_filled_level_eV": -2.86, "dipole_D": -1.48, "starts_tried": 6}, {"distance_Å": 1.2, "screening": 0.00998, "electrons": "13 σ, 8 π", "spin": 1, "S²": 0.75, "highest_filled_level_eV": -2.83, "dipole_D": -1.69, "starts_tried": 6}, {"distance_Å": 1.3, "screening": 0.00665, "electrons": "13 σ, 8 π", "spin": 1, "S²": 0.75, "highest_filled_level_eV": -2.81, "dipole_D": -1.82, "starts_tried": 6}, {"distance_Å": 1.4, "screening": 0.00442, "electrons": "13 σ, 8 π", "spin": 1, "S²": 0.75, "highest_filled_level_eV": -2.81, "dipole_D": -1.92, "starts_tried": 6}, {"distance_Å": 1.5, "screening": 0.00295, "electrons": "13 σ, 8 π", "spin": 1, "S²": 0.75, "highest_filled_level_eV": -2.8, "dipole_D": -1.98, "starts_tried": 6}, {"distance_Å": 1.6, "screening": 0.00197, "electrons": "13 σ, 8 π", "spin": 1, "S²": 0.75, "highest_filled_level_eV": -2.8, "dipole_D": -2.01, "starts_tried": 6}, {"distance_Å": 1.8, "screening": 0.000921, "electrons": "13 σ, 8 π", "spin": 1, "S²": 0.75, "highest_filled_level_eV": -2.82, "dipole_D": -1.98, "starts_tried": 6}, {"distance_Å": 2.0, "screening": 0.000473, "electrons": "13 σ, 8 π", "spin": 1, "S²": 0.75, "highest_filled_level_eV": -2.85, "dipole_D": -1.85, "starts_tried": 6}, {"distance_Å": 2.2, "screening": 0.00028, "electrons": "13 σ, 8 π", "spin": 1, "S²": 0.75, "highest_filled_level_eV": -2.88, "dipole_D": -1.66, "starts_tried": 6}, {"distance_Å": 2.4, "screening": 0.00019, "electrons": "13 σ, 8 π", "spin": 1, "S²": 0.75, "highest_filled_level_eV": -2.92, "dipole_D": -1.43, "starts_tried": 6}, {"distance_Å": 2.6, "screening": 0.000141, "electrons": "13 σ, 8 π", "spin": 1, "S²": 0.75, "highest_filled_level_eV": -2.96, "dipole_D": -1.19, "starts_tried": 6}, {"distance_Å": 2.8, "screening": 0.000106, "electrons": "13 σ, 8 π", "spin": 1, "S²": 0.75, "highest_filled_level_eV": -2.99, "dipole_D": -0.94, "starts_tried": 6}]}, "convergence_with_the_basis": [{"distance_Å": 0.2, "r²SCAN_eV": {"double_zeta": 2650.7, "triple_zeta": 2629.3, "quadruple_zeta": 2628.8}, "triple_over_quadruple_in_%": 0.0}, {"distance_Å": 0.5, "r²SCAN_eV": {"double_zeta": 299.5, "triple_zeta": 295.9, "quadruple_zeta": 295.6}, "triple_over_quadruple_in_%": 0.1}, {"distance_Å": 1.0, "r²SCAN_eV": {"double_zeta": 35.2, "triple_zeta": 35.07, "quadruple_zeta": 35.06}, "triple_over_quadruple_in_%": 0.0}, {"distance_Å": 1.5, "r²SCAN_eV": {"double_zeta": 3.129, "triple_zeta": 3.112, "quadruple_zeta": 3.11}, "triple_over_quadruple_in_%": 0.0}], "against_VASP": {"about": "How close VASP's PAW files can come. These are other runs than those above: r²SCAN without spin and with Fermi smearing of 0.3 eV, for the pair and its atoms, so that both codes treat spin and occupations alike. The values are free energies. VASP had its PBE-made files, a cubic box of 11 Å and the stated cutoff. Its error is against PySCF with all electrons, and includes those of its frozen cores, its overlapping spheres, its cutoff and its box, and that of PySCF's basis. The box's reached 3.5% in tests with Cs, at 3 eV. VASP's error is given as a percentage only where the all-electron repulsion is over 3 eV. A null is a run that didn't converge or finish, as VASP's may not where its spheres overlap far.", "values": [{"distance_Å": 0.6, "all_electrons_eV": 175.2, "VASP_eV": {"Ne and Na at 400 eV": 51.94, "Ne and Na_pv at 400 eV": 179.8, "Ne_GW and Na_sv_GW at 900 eV": 297.6}, "error_in_%": {"Ne and Na at 400 eV": -70.4, "Ne and Na_pv at 400 eV": 2.6, "Ne_GW and Na_sv_GW at 900 eV": 69.9}}, {"distance_Å": 0.7, "all_electrons_eV": 116.0, "VASP_eV": {"Ne and Na at 400 eV": 40.93, "Ne and Na_pv at 400 eV": 103.6, "Ne_GW and Na_sv_GW at 900 eV": 178.6}, "error_in_%": {"Ne and Na at 400 eV": -64.7, "Ne and Na_pv at 400 eV": -10.7, "Ne_GW and Na_sv_GW at 900 eV": 53.9}}, {"distance_Å": 0.8, "all_electrons_eV": 83.45, "VASP_eV": {"Ne and Na at 400 eV": 34.09, "Ne and Na_pv at 400 eV": 60.53, "Ne_GW and Na_sv_GW at 900 eV": 107.4}, "error_in_%": {"Ne and Na at 400 eV": -59.2, "Ne and Na_pv at 400 eV": -27.5, "Ne_GW and Na_sv_GW at 900 eV": 28.7}}, {"distance_Å": 0.9, "all_electrons_eV": 56.16, "VASP_eV": {"Ne and Na at 400 eV": 28.05, "Ne and Na_pv at 400 eV": 37.29, "Ne_GW and Na_sv_GW at 900 eV": 63.45}, "error_in_%": {"Ne and Na at 400 eV": -50.1, "Ne and Na_pv at 400 eV": -33.6, "Ne_GW and Na_sv_GW at 900 eV": 13.0}}, {"distance_Å": 1.0, "all_electrons_eV": 35.04, "VASP_eV": {"Ne and Na at 400 eV": 22.03, "Ne and Na_pv at 400 eV": 24.61, "Ne_GW and Na_sv_GW at 900 eV": 37.67}, "error_in_%": {"Ne and Na at 400 eV": -37.1, "Ne and Na_pv at 400 eV": -29.8, "Ne_GW and Na_sv_GW at 900 eV": 7.5}}, {"distance_Å": 1.1, "all_electrons_eV": 21.47, "VASP_eV": {"Ne and Na at 400 eV": 16.38, "Ne and Na_pv at 400 eV": 17.02, "Ne_GW and Na_sv_GW at 900 eV": 22.91}, "error_in_%": {"Ne and Na at 400 eV": -23.7, "Ne and Na_pv at 400 eV": -20.7, "Ne_GW and Na_sv_GW at 900 eV": 6.7}}, {"distance_Å": 1.2, "all_electrons_eV": 13.14, "VASP_eV": {"Ne and Na at 400 eV": 11.51, "Ne and Na_pv at 400 eV": 11.81, "Ne_GW and Na_sv_GW at 900 eV": 14.11}, "error_in_%": {"Ne and Na at 400 eV": -12.4, "Ne and Na_pv at 400 eV": -10.2, "Ne_GW and Na_sv_GW at 900 eV": 7.3}}, {"distance_Å": 1.3, "all_electrons_eV": 8.067, "VASP_eV": {"Ne and Na at 400 eV": 7.639, "Ne and Na_pv at 400 eV": 7.955, "Ne_GW and Na_sv_GW at 900 eV": 8.709}, "error_in_%": {"Ne and Na at 400 eV": -5.3, "Ne and Na_pv at 400 eV": -1.4, "Ne_GW and Na_sv_GW at 900 eV": 8.0}}, {"distance_Å": 1.4, "all_electrons_eV": 4.971, "VASP_eV": {"Ne and Na at 400 eV": 4.81, "Ne and Na_pv at 400 eV": 5.139, "Ne_GW and Na_sv_GW at 900 eV": 5.409}, "error_in_%": {"Ne and Na at 400 eV": -3.2, "Ne and Na_pv at 400 eV": 3.4, "Ne_GW and Na_sv_GW at 900 eV": 8.8}}, {"distance_Å": 1.5, "all_electrons_eV": 3.081, "VASP_eV": {"Ne and Na at 400 eV": 2.917, "Ne and Na_pv at 400 eV": 3.216, "Ne_GW and Na_sv_GW at 900 eV": 3.373}, "error_in_%": {"Ne and Na at 400 eV": -5.3, "Ne and Na_pv at 400 eV": 4.4, "Ne_GW and Na_sv_GW at 900 eV": 9.5}}, {"distance_Å": 1.6, "all_electrons_eV": 1.926, "VASP_eV": {"Ne and Na at 400 eV": 1.739, "Ne and Na_pv at 400 eV": 1.984, "Ne_GW and Na_sv_GW at 900 eV": 2.105}}, {"distance_Å": 1.8, "all_electrons_eV": 0.785, "VASP_eV": {"Ne and Na at 400 eV": 0.65, "Ne and Na_pv at 400 eV": 0.788, "Ne_GW and Na_sv_GW at 900 eV": 0.843}}]}, "run_times": ["a free atom's levels in PySCF, in r²SCAN and then Hartree–Fock, to choose its frozen core, 2 runs (1 atoms): 2 to 3 s each on 16 vCPUs (AMD EPYC).", "all-electron runs of a free atom in PySCF: a search of its configurations in r²SCAN, and then LDA, PBE0, ωB97M-V, Hartree–Fock, MP2 and CCSD(T), 2 runs (1 atoms): 5 to 11 s each on 16 vCPUs (AMD EPYC).", "all-electron runs of the pair at each distance in PySCF: a search of its configurations in r²SCAN, and then LDA, PBE0, ωB97M-V, Hartree–Fock, MP2 and CCSD(T) (2 atoms): 705 s on 16 vCPUs (AMD EPYC).", "a search of the pair's configurations, in all-electron Hartree–Fock in PySCF (2 atoms): 53 s on 16 vCPUs (Intel Xeon).", "all-electron r²SCAN single points without spin in PySCF, of the pair and its atoms (2 atoms): 18 s on 16 vCPUs (AMD EPYC)."]}